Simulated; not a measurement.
{"formula": "AgCd2AlS4", "space_group": "I-42m", "property": "point defect", "of": {"defect": "Cd on Ag's site"}, "method": {"name": "HSE06 supercell at one k-point, with the atoms held where r²SCAN left them after a search in PBEsol, and corrected for its size", "program": "VASP 6.6.1, with our DFT code for the band gap and the permittivities, and pydefect 0.10.1 for the correction"}, "notes": ["Charges from +1 to −1 were calculated, in a supercell of 48 atoms whose images lie 10.7 Å apart. There, at one mean-value k-point, away from Γ, VASP relaxed eleven defect structures with PBEsol, and then, with r²SCAN, the best at each charge that the defect held. A relaxation stops, often at its first step in the second functional, once it is predicted to gain under 4 meV more in the first or 8 meV in the second, and that gain is counted. One that runs out of steps may have up to 50 meV left. The size correction (after Kumagai and Oba) uses a static permittivity of 8.3 to 8.6 by axis.", "Only the nearest neighbours are listed, so longer bonds may be left out.", "The remaining notes are on the crystal's structure and ground state.", "r²SCAN puts Cu's and Ag's filled d levels too high, so such a compound's gap is typically 0.6 to 1.1 eV too narrow, and can close."], "caution": "Some of these results are doubtful; see the notes after them.", "values": {"host_band_gap_eV": 2.47, "stable_charges": [1, 0], "transition_levels": [{"charges": "+1/0", "above_valence_band_eV": 2.43, "below_conduction_band_eV": 0.04, "kind": "shallow donor"}]}, "structure": {"cell": {"a": 5.818, "c": 10.997}, "sites": [["Ag", "2a", 0, 0, 0], ["Cd", "4d", 0, 0.5, 0.25], ["Al", "2b", 0, 0, 0.5], ["S", "8i", 0.2271, 0.2271, 0.3843]], "relaxed_in": "r²SCAN", "starting_structure": "a calculated one, made by putting other elements into a structure from the Materials Project or the Crystallography Open Database and relaxing it with the learned potential PET-OMat"}, "ground_state": {"method": "r²SCAN", "program": "our DFT code", "energy_above_hull_meV_per_atom": 0, "magnetic_order": "none"}, "notes_on_the_results": {"notes": ["VASP then ran HSE06 on two of the defect's structures and on the perfect cell, with the atoms held. Those are the states that were stable in r²SCAN or might become so, and the hybrid hasn't tested any other charge. The valence-band top is the perfect cell's highest level, moved by r²SCAN's step from its k-point to the true top, and the gap of 2.5 eV is HSE06's by our DFT code.", "As the Fermi level rises through the gap, the defect's charge goes from +1 to 0. (+1/0) is shallow: no deeper state of its electron was found, and a hydrogen-like model with a calculated band mass of 0.21 free-electron masses binds it by roughly 0.04 eV. No negative state was found to be stable in the gap.", "Counting from the valence-band top, the study from r²SCAN's energies, in the same gap, has (+1/0) shallow, about 0.04 eV from the conduction-band bottom by a hydrogen-like model.", "At a charge of +1, it has 4 S at 2.56 Å, where Ag had 4 S at 2.58 Å.", "At a charge of −1 the extra electrons spread widely from each of the search's usual starting structures that settled in PBEsol, whose conduction band lies too low. So four distorted starting structures were relaxed again at a k-point where that band lies 0.79 eV higher. The lowest structure that kept those electrons localised was relaxed in r²SCAN at the usual k-point, and kept them there too.", "A shallow level's depth isn't the hybrid's own, since the model takes its mass and permittivity from the study in r²SCAN. HSE06 often makes so wide a gap too narrow, by a few tenths of an eV or, in the widest, by over 2 eV, so levels may lie further from one edge or both than is given, and one just inside the true gap may be missed."], "on_the_method": {"known_error": "This sort of defect wasn't checked systematically, but donors' levels deeper than 0.1 eV were 0.3 eV from measured ones on average, and anion vacancies' 0.5 eV."}}, "run_times": {"this_property": ["Our DFT code, r²SCAN single point (8 atoms, 75 k-points): 7 s on 4 vCPUs (AMD EPYC).", "Our DFT code, HSE06 single point with band energies (8 atoms, 75 k-points, bands at 2 k-points): 58 s on 16 vCPUs (AMD EPYC).", "Our DFT code, r²SCAN single point with band energies (8 atoms, 5×5×5 k-mesh, bands at 4 k-points): 8 s on 4 vCPUs (AMD EPYC).", "Our DFT code, r²SCAN DFPT Γ-point phonons, permittivity and Born charges with their ground state (8 atoms, 75 k-points, further k-points of its own for the field's response): 75 s on 4 vCPUs (Intel Xeon 6975P-C).", "pydefect, finite-size charge corrections, 12 runs: 2 to 3 s each on 4 vCPUs (AMD EPYC), summing to 26 s.", "Its runs, timed or not, include those on the perfect crystal, and the semilocal search for the defect's structures."]}}